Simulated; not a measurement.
{"title": "A matched pair for the selective deposition of HfO₂: Hf(NEtMe)₄, with Hacac as the inhibitor, on W(110) and on Si₃N₄", "precursor": "Hf(NEtMe)₄ [tetrakis(ethylmethylamido)hafnium]", "inhibitor": "Hacac [acetylacetone (enol)]", "co-reactant": "H₂O [water]", "series": ["Selective deposition: each precursor, after Hacac [acetylacetone (enol)], on two surfaces. The first is bare W(110), and the second is amorphous Si₃N₄ with 4.3 NH₂ and 4.3 NH per nm²", "Selective deposition: Hf(NEtMe)₄ [tetrakis(ethylmethylamido)hafnium], after each inhibitor, on two surfaces. The first is bare W(110), and the second is amorphous Si₃N₄ with 4.3 NH₂ and 4.3 NH per nm²"], "method": "Plane-wave PAW DFT, on periodic slabs. Learned potentials quenched any glass and proposed the poses and paths, and r²SCAN+rVV10 refined the lowest, so it gives the structures, bond lengths and charges. The other functionals' energies are single points on those structures, with hybrids only where the slab has a gap. A lower pose or path may exist, and only a few sorts of first reaction were searched. On a layer those were up to three sorts at what is left of the surface, and one attack on the inhibitor.", "known_errors": "Such calculations failed our test of whether they predict a measured selectivity. A kinetic rule, which we fixed beforehand, turned their energies into a call of growth on one surface, on the other, or with no selectivity. It was right for 22 of 50 published cases (44%), where always saying “no selectivity” is right for 25. Of the 25 selective cases it got 6 and had 3 backwards, and it called 9 of the other 25 selective. Where all the functionals agreed it was right for 19 of 38. On 24 further cases it got 11, as does that same guess. This tests the slabs, the energies and that rule together, and says nothing of any one energy's accuracy. The simpler comparisons of rates that are given here weren't tested themselves, and neither they nor the methods' agreement should be read as a forecast of whether or where a film grows. Each surface is one small, ideal patch, which is taken to stay as it is. A rate is that of the most reactive site that was found, however scarce, so a face with few such sites can seem as reactive as one with many. Steps, grain boundaries, dirt, later reactions, the precursor's decomposition in the gas and the growth of nuclei are left out, so a ratio of first steps' rates isn't a film's selectivity. This method's transition states missed our check against measurements: r²SCAN+rVV10 put 18 of 19, mostly of small molecules on silicon and metals, lower against the gas than experiments do, and was off by 0.38 eV on average (76% of their mean size, or 3.7 decades in a rate at 250 °C), and rev-vdW-DF2 by 0.30 eV (59%). A second check judged r²SCAN+rVV10's mean errors by pass marks that we fixed beforehand. Its measurements are mostly of small molecules, and its desorptions mostly of weakly bound ones, near 200 K. The 55 free-energy barriers to desorption from metals were 22% off, mostly too high, which passes, but is no better than guessing one value for all (rev-vdW-DF2 was 30% off, mostly too low, and misses). Without Au and Ag r²SCAN+rVV10's error is 32%, which would miss. The 31 on bare oxides and graphite were 18% off, which passes (rev-vdW-DF2 was 29% off, and misses). The 20 prefactors of desorption were 1.5 decades off, mostly too high, which only just passes, but is no better than guessing one value for all. The 16 free-energy barriers to a first reaction on metals were 26% off, mostly too low, which misses (rev-vdW-DF2 was 26% off, mostly too low, and misses). The 14 free-energy barriers to a layer's decomposition on metals were 51% off, mostly too high, which misses, and is no better than guessing one value for all (rev-vdW-DF2 was 50% off, and misses). The worst was four times too high, in a perfect layer that left its fragments no free site, and 3 more layers gave no value. The 10 chances that a precursor reacts at a collision were 4.2 decades off, too high in 8, which misses, and is no better than guessing one value for all (rev-vdW-DF2 was 4.0 decades off, too high in 8, and misses). About half of those references are our estimates from the dose that saturates a face, whereas the calculation is for its best site. The 12 chances that H₂ or CH₄ reacts at a collision with a metal were 1.6 decades off, too high in 12, which passes (rev-vdW-DF2 was 1.0 decades off, too high in 10, and passes). The 43 full layers' densities were 27% off, which misses. On metals the outcome was right for 42 of 43 molecules that react on heating, and 18 of 27 that leave whole, which misses. Another 5 of its slowest cases hadn't ended. No rate was checked for a precursor of Mo, Ru or Hf, on a native oxide, or for any precursor on a layer. The Si₃N₄ slab isn't in its lowest form. The values here count from the slab as it was prepared, unless they say otherwise.", "definitions": "Energies are electronic ones, in eV, with no zero-point term. A binding energy, a top and a reaction energy count from the surface and the molecule apart, and are negative where they lie lower. A reaction's top is its highest saddle, or what stands in for one, and its products may lie higher still. Its barrier is that top above the whole molecule's bound state, as it's given. No barrier was searched between that state and the gas or a path's start, so the desorption barrier is taken as the binding's size. A reaction's values are those of the site where its path was followed, and its product may lie lower at another. A table of the fastest reaction's rates takes each method's own fastest at each temperature. But on a layer each reaction's way in from the gas was followed too, and gives the top where it's the harder step. A layer's loss counts from the intact layer, with any co-reactant apart. It's that of one of the better-held molecules, so a weaker one may go sooner, and the last ones later. A method that has no value for it is given r²SCAN+rVV10's in the fates. Those and the uptakes are a freshly dosed layer's, before any co-reactant. A star marks what is bound to the surface, and ·H a molecule or ligand that has taken up a hydrogen.", "rates": {"about": "Rates are by transition-state theory, from each named method's energies on r²SCAN+rVV10's structures, with a value for each temperature. The spread is the range of the methods' logarithms. rev-vdW-DF2 and optB88-vdW are close kin, so their agreement shows little. Gases are ideal, with their translation, rigid rotation, symmetry number and spin. Calculated vibrations are r²SCAN+rVV10's harmonic ones, of the whole molecule and of the surface's light atoms that it engages. A small imaginary one counts as real, and any under 50 cm⁻¹ is raised to that. Estimated vibrations come from a rule of ours, which turns a gas's rigid motions into soft vibrations and is fitted to calculated ones, so their prefactors are only typical ones. On 919 calculated states, most of them outside that fit, it misses the free energy's thermal part by 12% on average (about 13-fold in a rate at 280 °C), and by far more with bulky ligands, so it's shifted to match a like calculated state where there is one. For a bulky precursor that is bonded or reacting on an insulator's layer, that shift instead comes from fits of ours to how tightly its structure is held, made on about 4,000 calculated states. With each face left out in turn, they miss those states' thermal part by 5% on average (about threefold in a rate at 250 °C). They're less sure in the most crowded states, and at a top that is no saddle. On a conductor's layer the same fits are used, and are less sure, since they were made on insulators. They're corrected there by half of their mean miss on the clean face, for that precursor or else for others. Every site is taken to cover 0.2 nm², to match the calculated one, to ignore its neighbours and to trap each molecule that strikes it while it's empty. Desorption follows from that by detailed balance. “At once” marks a constant over kT/h, about 10¹³ s⁻¹, where this theory fails and no spread is given. A reaction's rate is how fast an unreacted site is converted for good, if that were its only reaction. A product can fall back until its by-product leaves, or until a further step uses it up, which is assumed to take a second. Only the time that a site spends unreacted is counted, so a rate can exceed that step's. A layer's group that leaves as a molecule counts as lost only once it's in the gas. An H atom that splits off an arriving molecule on a metal is assumed not to return. The rate includes the wait for a molecule, so it can't exceed the collisions, and methods that all reach that limit may still differ on the barrier. Tunnelling, other conformers and a weakly bound molecule's free gliding are left out, so the spread isn't the whole error. These are single steps on an ideal face, and not rates of growth.", "celsius": [150, 250, 350], "pressures_Pa": {"precursor": 10, "inhibitor": 100, "co-reactant": 100}}, "surfaces": {"W(110)": {"is": "bare W(110)", "work_function_eV": {"r²SCAN+rVV10": 4.99}}, "Si₃N₄": {"is": "amorphous Si₃N₄ with 4.3 NH₂ and 4.3 NH per nm²", "note": "This is one patch of 1.2 nm² of one glass, whose sites differ from each other and from other patches'. Its top has tetrahedra that share an edge, which may be unusually reactive.", "slab's_band_edges_from_the_vacuum_eV": {"r²SCAN+rVV10": {"highest_filled": -4.53, "lowest_empty": -0.76}, "HSE06-D3(BJ)": {"highest_filled": -5.15, "lowest_empty": -0.75}}}}, "precursor_on_the_clean_surfaces": {"W(110)": {"cell": "1.13 nm², 64 atoms before the gas, 3×3 k-points and 510 eV", "doubts": ["Some of these results are doubtful; see the notes after them."], "whole_molecule": {"held_by": "3 bonds between its Hf and the face's W and 3 bonds between its N and the face's W", "shortest_distances_Å": {"its Hf to the face's W": 3.0, "its N to the face's W": 2.31}, "its_most_stretched_bond": "Hf–N, by 7%", "bader_charge_of_the_bound_molecule_e": -0.41, "binding_energy_eV": {"r²SCAN+rVV10": -3.84, "rev-vdW-DF2": -3.23, "optB88-vdW": -3.2, "spread": "0.64 eV (17%)"}, "vibrations": "calculated", "desorption": {"log10_prefactor_per_second_at_250_C": 23.9, "log10_rate_constant_per_second": {"r²SCAN+rVV10": [-21.7, -12.9, -7.0], "rev-vdW-DF2": [-14.5, -7.1, -2.2], "optB88-vdW": [-14.1, -6.8, -1.9], "spread": [7.6, 6.1, 5.1]}}}, "fastest_reaction_by_r²SCAN+rVV10_at_250_C": {"equation": "Hf(NEtMe)₄ → C₁₂H₃₁HfN₄* + H*, by C–H scission", "doubts": ["Some of these results are doubtful; see the notes after them."], "sort": "scission of one of its C–H bonds", "lengths_at_its_top_Å": {"C–H, parting": 1.49}, "bader_charge_of_the_gas's_atoms_at_its_end_e": -1.27, "barrier_eV": {"r²SCAN+rVV10": 0.43, "rev-vdW-DF2": 0.41, "optB88-vdW": 0.48, "spread": "0.07 eV (16%)"}, "top_eV": {"r²SCAN+rVV10": -3.41, "rev-vdW-DF2": -2.83, "optB88-vdW": -2.72, "spread": "0.69 eV (20%)"}, "reaction_energy_eV": {"r²SCAN+rVV10": -4.76, "rev-vdW-DF2": -4.0, "optB88-vdW": -3.85, "spread": "0.91 eV (19%)"}, "vibrations": "calculated", "log10_prefactor_per_second_at_250_C": 12.9, "notes_on_the_results": {"doubts": ["On its path the molecule comes near its periodic image, so the values include that contact."]}}, "log10_rate_of_the_fastest_reaction_per_site_per_second": {"r²SCAN+rVV10": [4.1, 4.1, 4.0], "rev-vdW-DF2": [4.1, 4.1, 4.0], "optB88-vdW": [4.1, 4.1, 4.0], "spread": [0.0, 0.0, 0.0]}, "other_reactions": [{"equation": "Hf(NEtMe)₄ → Hf(NEtMe)₃* + NEtMe*", "doubts": ["Some of these results are doubtful; see the notes after them."], "r²SCAN+rVV10": {"reaction_energy_eV": -3.97}, "notes_on_the_results": {"doubts": ["At 250 °C its product mostly falls back.", "On its path the molecule comes near its periodic image, so the values include that contact.", "Its reaction energy is that of a lower form of the product, to which no way was calculated."]}}], "notes_on_the_results": {"doubts": ["The bound molecule comes within 2.4 Å of its periodic image, so its energy includes that contact."]}}, "Si₃N₄": {"cell": "2.33 nm², 210 atoms before the gas, 1×1 k-points and 510 eV", "whole_molecule": {"held_by": "1 bond between its Hf and the face's N and 1 hydrogen bond between its N and the face's H", "shortest_distances_Å": {"its Hf to the face's N": 2.6, "its N to the face's H": 2.13}, "bader_charge_of_the_bound_molecule_e": -0.02, "binding_energy_eV": {"r²SCAN+rVV10": -1.25, "rev-vdW-DF2": -0.99, "optB88-vdW": -1.36, "HSE06-D3(BJ)": -1.36, "ωB97M-V": -1.38, "spread": "0.39 eV (31%)"}, "vibrations": "calculated", "desorption": {"log10_prefactor_per_second_at_250_C": 21.3, "log10_rate_constant_per_second": {"r²SCAN+rVV10": [7.7, 10.4, 12.1], "rev-vdW-DF2": [10.9, 12.9, "at once"], "optB88-vdW": [6.4, 9.3, 11.2], "HSE06-D3(BJ)": [6.4, 9.3, 11.2], "ωB97M-V": [6.2, 9.1, 11.1], "spread": [4.7, 3.8, null]}}}, "fastest_reaction_by_r²SCAN+rVV10_at_250_C": {"equation": "N–H* + Hf(NEtMe)₄ → N–Hf(NEtMe)₃* + HNEtMe", "sort": "exchange of its NEtMe with the face's N–H", "lengths_at_its_top_Å": {"N–H, parting": 1.29, "H–N, forming": 1.33, "Hf–N, forming": 2.39}, "barrier_eV": {"r²SCAN+rVV10": 0.48, "rev-vdW-DF2": 0.4, "optB88-vdW": 0.41, "HSE06-D3(BJ)": 0.46, "ωB97M-V": 0.57, "spread": "0.17 eV (35%)"}, "top_eV": {"r²SCAN+rVV10": -0.77, "rev-vdW-DF2": -0.58, "optB88-vdW": -0.95, "HSE06-D3(BJ)": -0.9, "ωB97M-V": -0.81, "spread": "0.37 eV (48%)"}, "reaction_energy_with_the_by_product_in_the_gas_eV": {"r²SCAN+rVV10": -0.68, "rev-vdW-DF2": -0.57, "optB88-vdW": -0.83, "HSE06-D3(BJ)": -0.92, "ωB97M-V": -0.81, "spread": "0.35 eV (51%)"}, "the_same_with_the_product_settled_to_a_lower_form_which_the_rates_do_not_use_eV": {"r²SCAN+rVV10": -0.99, "rev-vdW-DF2": -0.86, "optB88-vdW": -1.12, "HSE06-D3(BJ)": -1.21, "ωB97M-V": -1.11, "spread": "0.35 eV (35%)"}, "desorption_barrier_of_the_by_product_eV": {"r²SCAN+rVV10": 0.59, "rev-vdW-DF2": 0.47, "optB88-vdW": 0.63, "HSE06-D3(BJ)": 0.5, "ωB97M-V": 0.66, "spread": "0.19 eV (32%)"}, "vibrations": "calculated", "log10_prefactor_per_second_at_250_C": 12.5}, "log10_rate_of_the_fastest_reaction_per_site_per_second": {"r²SCAN+rVV10": [3.8, 2.3, 1.2], "rev-vdW-DF2": [1.9, 0.6, -0.3], "optB88-vdW": [4.1, 3.8, 2.7], "HSE06-D3(BJ)": [4.1, 3.5, 2.3], "ωB97M-V": [4.0, 2.7, 1.5], "spread": [2.2, 3.2, 3.0]}, "other_reactions": [{"equation": "Hf(NEtMe)₄ → HfC₁₂H₃₂N₄*, with new covalent bonds, with further changes of bonds", "doubts": ["Some of these results are doubtful; see the notes after them."], "r²SCAN+rVV10": {"reaction_energy_eV": -2.15}, "notes_on_the_results": {"doubts": ["Bonds other than its own changed too, and the energies include that.", "Its reaction energy is that of a lower form of the product, to which no way was calculated."]}}]}}, "inhibitor_on_the_clean_surfaces": {"W(110)": {"cell": "1.13 nm², 64 atoms before the gas, 3×3 k-points and 540 eV", "whole_molecule": {"held_by": "2 bonds between its O and the face's W and 6 bonds between its C and the face's W", "shortest_distances_Å": {"its O to the face's W": 2.01, "its C to the face's W": 2.2}, "its_most_stretched_bond": "C–O, by 11%", "bader_charge_of_the_bound_molecule_e": -1.36, "binding_energy_eV": {"r²SCAN+rVV10": -3.12, "rev-vdW-DF2": -2.61, "optB88-vdW": -2.42, "spread": "0.70 eV (22%)"}, "vibrations": "calculated", "desorption": {"log10_prefactor_per_second_at_250_C": 20.7, "log10_rate_constant_per_second": {"r²SCAN+rVV10": [-16.9, -9.7, -4.8], "rev-vdW-DF2": [-10.7, -4.7, -0.6], "optB88-vdW": [-8.5, -2.9, 0.9], "spread": [8.4, 6.8, 5.7]}}}, "fastest_reaction_by_r²SCAN+rVV10_at_250_C": {"equation": "Hacac → C₅H₇O₂* + H*, by C–H scission", "doubts": ["Some of these results are doubtful; see the notes after them."], "sort": "scission of one of its C–H bonds", "lengths_at_its_top_Å": {"C–H, parting": 1.46}, "bader_charge_of_the_gas's_atoms_at_its_end_e": -1.91, "barrier_eV": {"r²SCAN+rVV10": 0.19, "rev-vdW-DF2": 0.18, "optB88-vdW": 0.21, "spread": "0.03 eV (16%)"}, "vibrations": "calculated", "log10_prefactor_per_second_at_250_C": 13.2, "notes_on_the_results": {"doubts": ["Its reaction energy is that of a lower form of the product, to which no way was calculated."]}}, "log10_rate_of_the_fastest_reaction_per_site_per_second": {"r²SCAN+rVV10": [5.4, 5.4, 5.3], "rev-vdW-DF2": [5.4, 5.4, 5.3], "optB88-vdW": [5.4, 5.4, 5.3], "spread": [0.0, 0.0, 0.0]}, "other_reactions": [{"equation": "Hacac → acac* + H*, by O–H scission"}]}, "Si₃N₄": {"cell": "1.16 nm², 105 atoms before the gas, 1×1 k-points and 540 eV", "whole_molecule": {"held_by": "2 hydrogen bonds between its O and the face's H", "shortest_distances_Å": {"its O to the face's H": 2.11}, "bader_charge_of_the_bound_molecule_e": 0.0, "binding_energy_eV": {"r²SCAN+rVV10": -0.72, "rev-vdW-DF2": -0.67, "optB88-vdW": -0.85, "HSE06-D3(BJ)": -0.76, "ωB97M-V": -0.76, "spread": "0.18 eV (25%)"}, "vibrations": "calculated", "desorption": {"log10_prefactor_per_second_at_250_C": 17.4, "log10_rate_constant_per_second": {"r²SCAN+rVV10": [10.2, 11.6, 12.5], "rev-vdW-DF2": [10.8, 12.0, 12.9], "optB88-vdW": [8.6, 10.3, 11.4], "HSE06-D3(BJ)": [9.7, 11.2, 12.2], "ωB97M-V": [9.6, 11.1, 12.1], "spread": [2.2, 1.7, 1.5]}}}, "fastest_reaction_by_r²SCAN+rVV10_at_250_C": {"equation": "NH₂* + Hacac → acac* + NH₃ (one of its paths)", "doubts": ["Its top is the highest structure on the lowest way through all that DFT's search calculated, and may be no true saddle.", "Some of these results are doubtful; see the notes after them."], "sort": "condensation of its O–H with the face's N–H group", "lengths_at_its_top_Å": {"O–H, parting": 1.83, "H–N, forming": 1.02, "Si–O, forming": 1.73}, "barrier_eV": {"r²SCAN+rVV10": 1.0, "rev-vdW-DF2": 1.08, "optB88-vdW": 1.03, "HSE06-D3(BJ)": 1.06, "ωB97M-V": 0.92, "spread": "0.16 eV (16%)"}, "reaction_energy_with_the_by_product_in_the_gas_eV": {"r²SCAN+rVV10": -0.43, "rev-vdW-DF2": -0.37, "optB88-vdW": -0.56, "HSE06-D3(BJ)": -0.5, "ωB97M-V": -0.58, "spread": "0.21 eV (49%)"}, "vibrations": "calculated", "log10_prefactor_per_second_at_250_C": 11.9, "notes_on_the_results": {"doubts": ["An approximate top stands in for its transition state, so its rate is rough."]}}, "log10_rate_of_the_fastest_reaction_per_site_per_second": {"r²SCAN+rVV10": [-5.2, -4.3, -3.7], "rev-vdW-DF2": [-6.7, -5.5, -4.7], "optB88-vdW": [-4.1, -3.4, -2.9], "HSE06-D3(BJ)": [-5.5, -4.5, -3.8], "ωB97M-V": [-3.7, -3.1, -2.6], "spread": [3.0, 2.4, 2.1]}, "other_reactions": [{"equation": "Hacac → acac* + H*, by O–H scission, opening one of the face's Si–N bonds", "notes_on_the_results": {"doubts": ["At 250 °C its product mostly falls back."]}}, {"equation": "NH₂* + Hacac → acac* + NH₃ (one of its paths)", "r²SCAN+rVV10": {"reaction_energy_with_the_by_product_in_the_gas_eV": -0.04, "the_same_with_the_product_settled_to_a_lower_form_which_the_rates_do_not_use_eV": -0.2}}]}}, "inhibitor_layers": {"W(110)": {"form": "a layer of C₅H₇O₂ from Hacac, held by C–W and O–W bonds (Hacac → C₅H₇O₂* + ½ H₂)", "molecules_in_the_cell": 4, "molecules_per_nm2": 2.7, "height_Å": 4.1, "bonds_to_the_face": {"C–W": {"for_each_molecule": 4.0, "mean_Å": 2.34}, "O–W": {"for_each_molecule": 4.5, "mean_Å": 2.16}}, "share_of_the_face_hidden_from_above": 0.91, "widest_opening_from_above_Å": 1.3, "widest_opening_with_one_missing_Å": 5.1, "energy_of_adding_the_first_eV": {"r²SCAN+rVV10": -3.42, "rev-vdW-DF2": -3.03, "optB88-vdW": -3.04, "spread": "0.39 eV (11%)"}, "loss_by_H₂O": {"equation": "C₅H₇O₂* + H₂O → Hacac + OH*", "doubts": ["Some of these results are doubtful; see the notes after them."], "top_eV": {"r²SCAN+rVV10": 0.13, "rev-vdW-DF2": 0.26, "optB88-vdW": 0.24, "spread": "0.13 eV (100%)"}, "note": "In r²SCAN+rVV10 its top is crossed far faster than this, and the rate is set by the escape of what leaves.", "reaction_energy_with_the_by_product_adsorbed_eV": {"r²SCAN+rVV10": 0.06, "rev-vdW-DF2": 0.15, "optB88-vdW": 0.13, "spread": "0.09 eV"}, "reaction_energy_with_the_by_product_in_the_gas_eV": {"r²SCAN+rVV10": 2.45, "rev-vdW-DF2": 2.14, "optB88-vdW": 2.11, "spread": "0.34 eV (14%)"}, "the_same_with_the_product_settled_to_a_lower_form_which_the_rates_do_not_use_eV": {"r²SCAN+rVV10": 1.88, "rev-vdW-DF2": 1.63, "optB88-vdW": 1.62, "spread": "0.26 eV (14%)"}, "vibrations": "calculated", "notes_on_the_results": {"doubts": ["The layer is crowded, in that its weakest molecule gains 0.5 eV less than a lone one in r²SCAN+rVV10. Any one molecule's loss can relieve that, so a fast loss may only thin the layer."]}}}, "Si₃N₄": {"form": "a layer of C₅H₇O₂ from Hacac, held by O–Si bonds, in place of some of the face's NH₂ (Hacac + NH₂* → C₅H₇O₂* + NH₃)", "molecules_in_the_cell": 4, "molecules_per_nm2": 3.4, "height_Å": 4.0, "bonds_to_the_face": {"O–Si": {"for_each_molecule": 1.0, "mean_Å": 1.68}}, "hydrogen_bonds": {"the face's N–H to its O": {"for_each_molecule": 1.0, "mean_Å": 2.02}}, "share_of_the_face_hidden_from_above": 0.93, "widest_opening_from_above_Å": 1.2, "widest_opening_with_one_missing_Å": 3.9, "face's_protons_left_in_the_cell": {"N–H": 7}, "energy_of_adding_the_first_eV": {"r²SCAN+rVV10": -0.43, "rev-vdW-DF2": -0.37, "optB88-vdW": -0.56, "HSE06-D3(BJ)": -0.5, "ωB97M-V": -0.58, "spread": "0.21 eV (49%)"}, "notes_on_the_results": {"doubts": ["By r²SCAN+rVV10 this form wouldn't be taken up in 100 s at 100 Pa and then stay for a second, between 100 and 300 °C, so the layer may not form."]}}}, "precursor_on_a_full_layer": {"W(110)": {"cell": "1.48 nm², with 140 atoms in the slab and its layer, 2×2 k-points and a cutoff of 540 eV", "whole_molecule": {"held_by": "no bond or hydrogen bond, going by distances", "shortest_distances_Å": {"its Hf to an inhibitor's H": 3.21}, "height_of_its_Hf_above_the_undisturbed_layer's_highest_heavy_atom_Å": 3.7, "bader_charge_of_the_bound_molecule_e": 0.01, "binding_energy_eV": {"r²SCAN+rVV10": -0.9, "rev-vdW-DF2": -0.75, "optB88-vdW": -1.09, "spread": "0.34 eV (38%)"}, "vibrations": "estimated", "desorption": {"log10_prefactor_per_second_at_250_C": 20.4, "log10_rate_constant_per_second": {"r²SCAN+rVV10": [11.1, 12.9, "at once"], "rev-vdW-DF2": [12.9, "at once", "at once"], "optB88-vdW": [8.8, 11.0, 12.5], "spread": [4.1, null, null]}}}, "fastest_reaction_by_r²SCAN+rVV10_at_250_C": {"equation": "Hf(NEtMe)₄ → C₁₂H₃₁HfN₄* + H*, by C–H scission", "doubts": ["Some of these results are doubtful; see the notes after them."], "sort": "scission of one of its C–H bonds", "lengths_at_its_top_Å": {"C–H, parting": 1.69}, "barrier_eV": {"r²SCAN+rVV10": 2.08, "rev-vdW-DF2": 2.15, "optB88-vdW": 2.23, "spread": "0.15 eV (7%)"}, "reaction_energy_eV": {"r²SCAN+rVV10": -0.13, "rev-vdW-DF2": 0.06, "optB88-vdW": -0.24, "spread": "0.30 eV (231%)"}, "vibrations": "estimated", "log10_prefactor_per_second_at_250_C": 12.2, "notes_on_the_results": {"doubts": ["Its product has a HfC₁₂H₃₁N₄ with no bond to the face or the layer. Whether that would stay wasn't calculated."]}}, "log10_rate_of_the_fastest_reaction_per_site_per_second": {"r²SCAN+rVV10": [-17.1, -14.7, -13.0], "rev-vdW-DF2": [-19.8, -16.9, -14.9], "optB88-vdW": [-16.6, -14.3, -12.7], "spread": [3.2, 2.6, 2.2]}}, "Si₃N₄": "It isn't given here, since this layer isn't shown to stay at any of these temperatures, by any of the methods."}, "precursor_on_a_layer_with_one_molecule_missing": {"W(110)": {"cell": "1.48 nm², with 126 atoms in the slab and its layer, 2×2 k-points and a cutoff of 540 eV", "not_searched": ["No further reaction was searched, since in the learned potential the precursor reacts freely with the face itself."], "whole_molecule": {"held_by": "no bond or hydrogen bond, going by distances", "shortest_distances_Å": {"its H to the face's W": 2.36}, "height_of_its_Hf_above_the_undisturbed_layer's_highest_heavy_atom_Å": 2.9, "bader_charge_of_the_bound_molecule_e": -0.01, "binding_energy_eV": {"r²SCAN+rVV10": -1.07, "rev-vdW-DF2": -0.91, "optB88-vdW": -1.23, "spread": "0.32 eV (30%)"}, "vibrations": "estimated", "desorption": {"log10_prefactor_per_second_at_250_C": 20.4, "log10_rate_constant_per_second": {"r²SCAN+rVV10": [9.0, 11.2, 12.7], "rev-vdW-DF2": [10.9, 12.7, "at once"], "optB88-vdW": [7.1, 9.7, 11.4], "spread": [3.8, 3.0, null]}}}, "fastest_reaction_by_r²SCAN+rVV10_at_250_C": {"equation": "Hf(NEtMe)₄ → C₁₂H₃₁HfN₄* + H*, by C–H scission, where the product has changes beyond this equation (1 more C–H bond parted)", "doubts": ["Some of these results are doubtful; see the notes after them."], "sort": "scission of one of its C–H bonds", "lengths_at_its_top_Å": {"C–H, parting": 1.54}, "barrier_eV": {"r²SCAN+rVV10": 0.61, "rev-vdW-DF2": 0.68, "optB88-vdW": 0.78, "spread": "0.17 eV (28%)"}, "top_eV": {"r²SCAN+rVV10": -0.46, "rev-vdW-DF2": -0.23, "optB88-vdW": -0.45, "spread": "0.23 eV (50%)"}, "reaction_energy_eV": {"r²SCAN+rVV10": -1.55, "rev-vdW-DF2": -1.15, "optB88-vdW": -1.4, "spread": "0.40 eV (26%)"}, "vibrations": "estimated", "log10_prefactor_per_second_at_250_C": 13.0, "notes_on_the_results": {"doubts": ["By r²SCAN+rVV10 at 250 °C its H could return within a second, so its rate holds only if that H is carried off.", "Its saddle wasn't followed down to the reactants and the products.", "Other bonds changed too, or an inhibitor was pushed up, and the energies include that."]}}, "log10_rate_of_the_fastest_reaction_per_site_per_second": {"r²SCAN+rVV10": [3.0, 1.8, 0.9], "rev-vdW-DF2": [0.3, -0.5, -1.0], "optB88-vdW": [3.0, 1.7, 0.9], "spread": [2.7, 2.3, 1.9]}}, "Si₃N₄": "It isn't given here, since this layer isn't shown to stay at any of these temperatures, by any of the methods."}, "comparison": {"about": "These are calculated steps on ideal slabs, and no forecast of whether or where a film grows, even where the methods agree. A rule that we built on such steps called 22 of 50 published cases of selective deposition rightly (44%), where always saying “no selectivity” gets 25. What follows comes from the same states as the rates above. The precursor's uptake is how often an empty site gains it for at least a second. Where the bound molecule stays that long, every collision is assumed to count, less any that a calculated saddle before that state turns back. Otherwise it's the collisions times the chance of its likeliest reaction that leaves its central atom there. It has a range where a product can fall back or carry that atom off, or where the whole molecule, if it ignored its neighbours, would fill most sites but leaves within a second, as the further step that uses that state up takes a second or no time. Where r²SCAN+rVV10 has a by-product leave within that second, its calculated exit is the further step, and gives no range. By our own criterion the inhibitor stays where a lone molecule takes the layer's form within 100 s at 100 Pa, and then can't return to the gas within a second. A form that loses an H to a metal, or an acidic one to a bare metallic nitride's N or a metal's adsorbed O (whose hop to the metal is assumed), stays instead unless it's over 0.2 eV uphill in free energy, with that H adsorbed or gone as H₂ at 0.1 Pa, and always where we lack the H's energy. The layer is then taken to be complete, unless heat removes one of its molecules, or takes one over the top of a scission on a metal (other than a β hydrogen's), within a second, which may only thin it, and the precursor then has no rate. Nor has it where a form that wouldn't last crosses such a top, or loses one of two fragments other than H, sooner than it returns to the gas. Otherwise, where no form stays the surface is taken to be clean, though a few molecules may still break there, and where only another form does, whose layer wasn't calculated, the precursor has no rate. A layer is full by our own cut-off on what a further molecule gains, and a missing molecule's site is as it was before the inhibitor came. Further bonds, cross-links and reactions of a molecule's leftover ligands are left out, and only a few sorts of loss were searched. A form that has given off a by-product is assumed not to return, though on a hydroxylated oxide it might, by taking a neighbouring OH's proton.", "the_inhibitor's_fate": {"W(110)": {"note": "These leave out its decomposition, which has no calculated rate.", "r²SCAN+rVV10": ["stays unless it decomposes", "stays unless it decomposes", "stays unless it decomposes"], "rev-vdW-DF2": ["stays unless it decomposes", "stays unless it decomposes", "stays unless it decomposes"], "optB88-vdW": ["stays unless it decomposes", "stays unless it decomposes", "stays unless it decomposes"]}, "Si₃N₄": {"r²SCAN+rVV10": ["reacts too slowly to stay", "reacts too slowly to stay", "reacts too slowly to stay"], "rev-vdW-DF2": ["reacts too slowly to stay", "reacts too slowly to stay", "reacts too slowly to stay"], "optB88-vdW": ["reacts too slowly to stay", "reacts too slowly to stay", "reacts too slowly to stay"], "HSE06-D3(BJ)": ["reacts too slowly to stay", "reacts too slowly to stay", "reacts too slowly to stay"], "ωB97M-V": ["reacts too slowly to stay", "reacts too slowly to stay", "reacts too slowly to stay"]}}, "log10_of_the_precursor's_uptake_on_W(110)_over_that_on_Si₃N₄": {"without the inhibitor": {"r²SCAN+rVV10": [0.3, 1.7, 2.8], "rev-vdW-DF2": [2.2, 3.5, 4.3], "optB88-vdW": [0.0, 0.3, 1.3], "spread": [2.2, 3.2, 3.0]}}, "at_250_C": {"the inhibitor": "By r²SCAN+rVV10, on W(110) the inhibitor stays unless it decomposes, and on Si₃N₄ it reacts too slowly to stay. On W(110) the layer's form comes from scission of its O–H bond, but a lone molecule mostly reacts by scission of one of its C–H bonds, from which no way to that form was calculated. On W(110) no rate is given for the layer's loss by heat. On Si₃N₄ the inhibitor would react in about 10^4.3 s, so a longer dose or a slightly lower barrier would leave some of it. On Si₃N₄ the inhibitor's own barrier is rough, as its top is no saddle.", "without the inhibitor": "By r²SCAN+rVV10, on W(110) the precursor binds by 3.8 eV and stays, and is assumed to be taken up at every collision, which is an upper limit, as any barrier on its way in is left out. On Si₃N₄ the precursor is taken up by reacting (N–H* + Hf(NEtMe)₄ → N–Hf(NEtMe)₃* + HNEtMe), at about 10^2 s⁻¹. Its calculated uptake is at least tenfold faster on W(110) by r²SCAN+rVV10 and rev-vdW-DF2, but within tenfold on the two by optB88-vdW. It's over 1 s⁻¹ on both by all 3 methods."}}, "run_times": {"about": "Measured hours of all the calculations that this pair draws on, most of which other records share. A card is a GPU.", "programs": ["dft", "dft", "PET-MAD-S 1.6.0", "dft-python", "simple-dftd3 1.7"], "r²SCAN+rVV10": {"core_hours": 1509.81}, "rev-vdW-DF2": {"core_hours": 166.24}, "optB88-vdW": {"core_hours": 164.41}, "HSE06-D3(BJ)": {"core_hours": 14.97, "card_hours": 0.14}, "ωB97M-V": {"core_hours": 4.14, "card_hours": 0.4}, "searches, and other runs": {"core_hours": 534.17, "card_hours": 0.25}}}